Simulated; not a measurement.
{"formula": "PbMgCdBr6", "space_group": "P-31c", "property": "Bader charges", "method": {"name": "r²SCAN+rVV10, with Bader's analysis of the density", "program": "our DFT code", "known_error": "In our tests on over 100 crystals, our DFT code's and VASP's mean charges of an element differed by 0.01 e in the median, and by about 0.3 e at most, in perchlorates, where our DFT code's match a calculation with all the electrons."}, "notes": ["A Bader charge is not an oxidation state: in a salt it's usually smaller, and in an alloy it also counts how the atoms share the space.", "Our own script averages the atoms' charges, and gives any maximum of the density on a bond between two like atoms of a non-metal or metalloid to those atoms.", "The values leave out spin–orbit coupling.", "The remaining notes are on the crystal's structure and ground state.", "Without spin–orbit coupling, the gap in r²SCAN+rVV10 of a halide of Tl or Pb is typically about 10% too narrow.", "With spin–orbit coupling a gap in r²SCAN+rVV10 is usually too narrow, so it needn't be nearer the real one than the gap without."], "values": {"mean_charges_e": {"Pb": 1.25, "Mg": 1.71, "Cd": 1.1, "Br": -0.68}, "mean_basin_volumes_Å3": {"Pb": 25.5, "Mg": 6.0, "Cd": 16.9, "Br": 37.1}}, "structure": {"cell": {"a": 6.967, "c": 12.947}, "sites": [["Pb", "2b", 0, 0, 0], ["Mg", "2c", "1/3", "2/3", 0.25], ["Cd", "2d", "2/3", "1/3", 0.25], ["Br", "12i", 0.0102, 0.3653, 0.1305]], "relaxed_in": "r²SCAN+rVV10", "starting_structure": "a calculated one from the Alexandria database"}, "ground_state": {"method": "r²SCAN+rVV10", "program": "our DFT code", "energy_above_hull_meV_per_atom": 38, "magnetic_order": "none"}, "run_times": {"this_property": ["Our DFT code, r²SCAN+rVV10 single point with Bader charges (18 atoms, 75 k-points): 78 s on 4 vCPUs (Intel Xeon)."]}}